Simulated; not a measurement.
{"formula": "BaUTe4", "space_group": "C2/m", "property": "Bader charges", "method": {"name": "r²SCAN+rVV10, with Bader's analysis of the density", "program": "our DFT code", "known_error": "In our tests on over 100 crystals, our DFT code's and VASP's mean charges of an element differed by 0.01 e in the median, and by about 0.3 e at most, in perchlorates, where our DFT code's match a calculation with all the electrons."}, "notes": ["Sites are numbered by element in the order of the structure's list, and are given only where an element's atoms differ by 0.05 e or more.", "A Bader charge is not an oxidation state: in a salt it's usually smaller, and in an alloy it also counts how the atoms share the space.", "Our own script averages the atoms' charges, and gives any maximum of the density on a bond between two like atoms of a non-metal or metalloid to those atoms.", "Electrons between the atoms, as in an electride, count as an atom's unless the density has a maximum there.", "The values leave out spin–orbit coupling.", "The remaining notes are on the crystal's structure and ground state.", "A partly filled 5f shell has several states in r²SCAN, and a calculation can end in one that is up to 0.1 eV per atom above the lowest, with another gap and another ranking of the magnetic orders. In our tests, r²SCAN's volumes for metals with moments on uranium ran from 4% too small to 7% too large.", "DFT can miss strong correlation in the 5f bands of uranium, so the real states at the Fermi level may be quite different.", "r²SCAN+rVV10 can give a metal moments that are too large, or that the real one lacks, and can choose the wrong order."], "caution": "The crystal's structure or ground state is in some doubt; see the notes after the results.", "values": {"mean_charges_e": {"Ba": 1.39, "U": 1.75, "Te": -0.79}, "charges_of_unlike_sites_e": {"Te1": -0.58, "Te2": -1.14, "Te3": -0.71}, "mean_basin_volumes_Å3": {"Ba": 27.9, "U": 22.6, "Te": 39.2}}, "structure": {"cell": {"a": 16.161, "b": 6.309, "c": 10.456, "beta": 128.88}, "sites": [["Ba", "4i", 0.1014, 0, 0.3057], ["U", "4i", 0.3604, 0, 0.2242], ["Te", "4i", 0.0988, 0, 0.6534], ["Te", "4i", 0.3882, 0, 0.552], ["Te", "8j", 0.1422, 0.2493, 0.0426]], "relaxed_in": "r²SCAN+rVV10", "starting_structure": "a calculated one from the Materials Project"}, "ground_state": {"method": "r²SCAN+rVV10", "program": "our DFT code", "energy_above_hull_meV_per_atom": 0, "magnetic_order": "ferromagnetic", "kind_of_order_is_decided_in_this_method": false}, "notes_on_the_results": {"notes": ["The remaining notes are on the crystal's structure and ground state.", "The ground state's moments on uranium are the spins alone, without the orbital moments that spin–orbit coupling brings. The real moments on uranium, and their order, may be quite different, and in many such metals they vanish.", "The magnetic order is undecided, since the lowest states are too close to rank with confidence.", "Spin–orbit coupling takes the ground state's density of states at the Fermi level from 0.44 to 0.23 per eV per atom."]}, "run_times": {"this_property": ["Our DFT code, r²SCAN+rVV10 single point with Bader charges (12 atoms, 256 k-points, spin-polarised): 22 min on 16 vCPUs (AMD EPYC)."]}}